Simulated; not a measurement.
{"material": "amorphous SiO₂/largely crystalline HfO₂ with an oxide layer of 50% Ba and 50% Sr", "family": "dipole layers between amorphous silica and largely crystalline hafnia", "design": {"dopant": "Ba", "codopant": "Sr", "share": 50}, "added_cations_1e14_per_cm2": {"Ba": 3.63, "Sr": 3.63}, "method": "Learned potentials made this structure. NEP89 quenched the two films, and PET-MAD relaxed them, and then, with every mass set to 25 u, melted the middle of the stack at 5000 K, held it at 3200 K for 4.5 ps, cooled it to 1400 K in 9 ps and then to 100 K, and relaxed it. r²SCAN at 500 eV (PAW, Γ point, dipole correction) then relaxed it for up to 12 steps, towards 0.12 eV/Å. Atoms tagged 0 stayed where the potentials put them, and those tagged 2 moved as one body. The undoped stacks' and crystalline oxides' values were calculated beforehand in the DFT code, with the same PAW files. A threshold shift is the vacuum step of a blank, which is the same stack with a layer of HfO₂, less this stack's.", "check_against_measurements": "This method missed its check: for six elements, differences between mean shifts were 0.32 V off, where 0.25 was allowed and predicting no change gives 0.44. That supports a large change's direction, and not its size. The other quantities are unchecked. No measured shift was compared for Ba. Measured with Sr alone, in other stacks: the most negative of five caps of unknown dose (Kirsch et al., Applied Physics Letters, 2008), whose shifts were 0.25 to 0.6 V in size (Sivasubramani et al., VLSI Symposium 2007).", "limits": "There is no silicon channel, gate metal or fixed charge, and the layer was put at the interface by hand. The potentials have no explicit long-range electrostatics. PET-MAD's energies favour large dipoles more than r²SCAN's do, so it probably exaggerates differences between layers. The slab's free faces can set its gap. The melt's height is fixed by an assumed volume for each oxide, which the added thickness mostly repeats.", "note": "This is one small glass. Its step scatters from glass to glass by 0.6 to 1.2 V, depending on the layer, so only the mean of many is a prediction. A state's shares are as the DFT code divides it among the atoms, and another division would give other shares.", "zero_of_the_shifts": "The blank only adds HfO₂ to HfO₂, which should shift nothing, yet its vacuum step lies 0.26 ± 0.05 V from that of the stack with no layer, for an unknown cause. So the zero of these shifts is unsure by about that much, and those from the blank were mostly more negative than the measured ones.", "threshold_shift_of_all_cells_V": {"mean": -1.174, "standard_error": 0.09, "cells": 127, "mean_from_the_stack_with_no_layer": -0.912}, "r2SCAN": {"vacuum_step_hafnia_less_silica_eV": 1.367, "slab_gap_eV": 3.36, "highest_filled_state_shares": {"Si": 0.0, "O": 0.95, "Hf": 0.05, "Sr": 0.0, "Ba": 0.0}, "lowest_empty_state_shares": {"Si": 0.05, "O": 0.53, "Hf": 0.05, "Sr": 0.03, "Ba": 0.34}, "threshold_shift_V": -1.764, "largest_force_left_eV_per_angstrom": 0.08, "dopants": {"Ba": {"effective_coordination_number": 5.77, "oxygen_bond_angstrom": 2.731, "share_of_its_oxygens_on_Si": 0.56, "share_of_its_oxygens_on_Hf": 0.52}, "Sr": {"effective_coordination_number": 6.05, "oxygen_bond_angstrom": 2.581, "share_of_its_oxygens_on_Si": 0.35, "share_of_its_oxygens_on_Hf": 0.73}}, "Si_O_Si_bridges": 44, "oxygens_on_one_Si": 9, "O_O_bonds": 0}, "structure_from_the_learned_potentials": {"cell_angstrom": [10.5, 10.5, 30.0], "elements": "Si O O Si Si Si Si O O Si Si O Si O O O O O O Si O O Si O O O O Si O Si O Si O O O O O O Si O O O Si O Si O Si Si O Si O Si Si O O Si O O O O O O O Si O Si O O O O O O O O O O Hf O O O O O O Hf Hf O Hf Hf Hf Hf O Hf O O Hf Hf Hf O O O O O O Hf Hf O O O O O O O Hf O O Hf O O O O O Hf O Hf O O O O O O O Hf O Hf O Hf Hf O O O Hf O Hf Hf O O O Sr Ba Ba O Ba Ba Sr O O O Sr Sr O", "tags": "1110011111001010100011011001101010001010101110000111001010011011011101011112112112111111121112112111212211211121221112212111221212211211211122111111111111111111", "positions_angstrom": [[2.701, 10.032, 13.436], [1.859, 4.76, 14.112], [3.59, 7.872, 10.785], [3.596, 3.694, 6.407], [5.059, 10.08, 8.226], [7.573, 4.482, 11.912], [2.782, 6.008, 13.66], [0.193, 2.996, 15.008], [4.86, 0.398, 11.621], [2.117, 7.337, 10.99], [6.963, 6.134, 7.994], [6.933, 4.547, 8.284], [10.002, 9.289, 10.79], [4.485, 0.013, 5.016], [6.112, 3.938, 12.399], [4.47, 0.942, 7.53], [4.268, 4.371, 10.47], [0.477, 1.61, 7.673], [4.698, 9.013, 7.079], [1.615, 8.083, 6.865], [3.894, 2.689, 12.48], [10.126, 5.767, 9.139], [4.222, 6.594, 6.359], [0.365, 4.482, 11.334], [7.942, 3.684, 10.536], [10.227, 4.294, 7.016], [6.672, 10.283, 8.393], [4.57, 9.16, 11.216], [2.316, 0.627, 12.178], [5.058, 1.201, 6.013], [8.622, 4.185, 13.036], [3.952, 9.093, 5.615], [10.019, 10.355, 9.54], [4.401, 7.62, 5.079], [2.312, 8.982, 5.656], [0.42, 6.954, 6.793], [1.12, 8.979, 18.535], [8.428, 6.353, 7.291], [4.281, 3.144, 9.385], [5.656, 6.439, 7.102], [0.848, 8.348, 10.772], [4.059, 3.789, 7.954], [3.589, 1.389, 11.497], [3.302, 1.989, 10.019], [7.19, 3.239, 9.161], [4.502, 2.638, 5.562], [7.608, 0.792, 7.494], [0.862, 3.185, 7.491], [8.03, 2.126, 8.365], [7.265, 7.527, 10.765], [1.887, 6.806, 12.542], [0.836, 4.964, 9.908], [9.959, 5.845, 7.532], [2.048, 3.235, 6.39], [8.722, 8.226, 10.74], [10.395, 0.1, 7.927], [6.812, 7.045, 9.318], [1.39, 3.783, 8.917], [3.802, 5.15, 5.758], [4.468, 9.692, 9.629], [3.895, 9.069, 12.82], [8.996, 0.065, 7.065], [3.416, 6.9, 14.782], [4.548, 4.11, 12.023], [0.916, 9.347, 7.666], [0.844, 4.424, 15.388], [5.781, 2.537, 9.527], [6.101, 8.445, 11.475], [6.688, 1.162, 6.178], [2.005, 6.078, 10.008], [2.917, 7.122, 7.274], [7.45, 6.153, 11.72], [3.528, 10.315, 20.874], [9.256, 2.659, 20.167], [8.864, 7.968, 14.577], [6.797, 0.329, 24.984], [8.734, 6.63, 16.29], [0.045, 10.216, 16.124], [8.727, 6.105, 23.344], [3.904, 5.127, 20.129], [3.299, 10.369, 18.327], [9.991, 4.065, 22.602], [9.269, 7.939, 17.795], [7.913, 1.062, 20.012], [5.58, 2.07, 18.15], [8.533, 0.77, 14.315], [2.671, 1.373, 19.509], [5.287, 6.727, 20.536], [0.255, 2.448, 21.573], [5.325, 5.906, 23.853], [9.266, 7.636, 21.168], [5.613, 2.386, 22.067], [1.612, 6.341, 18.504], [3.638, 9.497, 23.812], [0.036, 7.276, 19.272], [10.37, 6.012, 22.105], [7.664, 7.684, 22.638], [3.984, 2.326, 20.874], [6.19, 0.478, 19.158], [10.344, 5.711, 15.348], [6.71, 4.907, 24.827], [1.72, 3.485, 20.129], [0.43, 7.606, 23.108], [5.557, 9.948, 23.793], [2.957, 8.781, 19.774], [6.342, 6.005, 22.15], [7.471, 2.772, 22.894], [9.812, 5.46, 20.148], [6.7, 2.815, 20.242], [3.754, 7.661, 21.517], [2.049, 2.568, 22.728], [1.689, 4.184, 16.728], [2.802, 0.64, 22.556], [6.123, 7.976, 23.964], [6.881, 3.594, 17.855], [2.752, 4.695, 18.442], [6.615, 8.211, 20.953], [6.443, 0.361, 22.176], [4.683, 4.192, 22.83], [7.254, 5.212, 15.531], [3.571, 6.637, 24.356], [2.966, 4.144, 21.71], [8.874, 5.117, 17.68], [9.762, 9.75, 14.325], [8.606, 9.363, 23.255], [9.95, 0.897, 22.699], [3.633, 2.678, 18.151], [8.962, 2.492, 24.933], [4.278, 5.262, 17.255], [1.898, 5.731, 22.321], [4.518, 1.383, 23.38], [10.252, 10.447, 18.108], [1.23, 8.059, 20.757], [8.24, 1.021, 23.814], [4.508, 7.814, 18.953], [10.284, 9.358, 21.963], [8.364, 4.148, 24.029], [1.252, 0.817, 20.864], [9.329, 10.083, 20.106], [1.002, 1.408, 18.227], [2.521, 7.764, 23.111], [1.516, 9.695, 22.86], [8.231, 4.369, 19.428], [6.19, 5.445, 17.294], [5.898, 1.658, 16.312], [3.367, 0.301, 14.677], [9.834, 10.052, 12.19], [6.892, 8.759, 18.608], [10.306, 2.272, 12.424], [5.977, 1.158, 13.962], [6.772, 7.329, 16.699], [2.471, 8.544, 16.417], [5.924, 7.061, 14.132], [2.191, 1.768, 16.201], [6.74, 5.83, 19.27], [4.077, 5.372, 12.874], [8.508, 1.032, 18.07], [9.984, 6.227, 12.913], [8.418, 2.739, 16.062], [1.321, 9.334, 13.892]]}, "structure_after_r2SCAN": {"cell_angstrom": [10.5, 10.5, 30.0], "elements": "Si O O Si Si Si Si O O Si Si O Si O O O O O O Si O O Si O O O O Si O Si O Si O O O O O O Si O O O Si O Si O Si Si O Si O Si Si O O Si O O O O O O O Si O Si O O O O O O O O O O Hf O O O O O O Hf Hf O Hf Hf Hf Hf O Hf O O Hf Hf Hf O O O O O O Hf Hf O O O O O O O Hf O O Hf O O O O O Hf O Hf O O O O O O O Hf O Hf O Hf Hf O O O Hf O Hf Hf O O O Sr Ba Ba O Ba Ba Sr O O O Sr Sr O", "tags": "1110011111001010100011011001101010001010101110000111001010011011011101011112112112111111121112112111212211211121221112212111221212211211211122111111111111111111", "positions_angstrom": [[2.797, 10.073, 13.523], [1.878, 4.971, 14.183], [3.638, 7.93, 10.813], [3.596, 3.694, 6.407], [5.059, 10.08, 8.226], [7.652, 4.562, 11.91], [2.849, 6.152, 13.662], [0.246, 3.235, 15.139], [4.951, 0.455, 11.606], [2.158, 7.398, 10.967], [6.963, 6.134, 7.994], [6.933, 4.547, 8.284], [10.062, 9.369, 10.807], [4.485, 0.013, 5.016], [6.186, 4.056, 12.385], [4.47, 0.942, 7.53], [4.309, 4.433, 10.483], [0.477, 1.61, 7.673], [4.698, 9.013, 7.079], [1.615, 8.083, 6.865], [4.003, 2.755, 12.518], [10.151, 5.777, 9.132], [4.222, 6.594, 6.359], [0.43, 4.554, 11.351], [7.991, 3.736, 10.533], [10.227, 4.294, 7.016], [6.672, 10.283, 8.393], [4.63, 9.227, 11.229], [2.434, 0.695, 12.278], [5.058, 1.201, 6.013], [8.685, 4.29, 13.06], [3.952, 9.093, 5.615], [10.036, 10.396, 9.527], [4.401, 7.62, 5.079], [2.312, 8.982, 5.656], [0.42, 6.954, 6.793], [1.213, 9.434, 18.56], [8.428, 6.353, 7.291], [4.303, 3.193, 9.414], [5.656, 6.439, 7.102], [0.898, 8.418, 10.733], [4.059, 3.789, 7.954], [3.68, 1.451, 11.553], [3.335, 2.048, 10.078], [7.217, 3.255, 9.183], [4.502, 2.638, 5.562], [7.608, 0.792, 7.494], [0.862, 3.185, 7.491], [8.03, 2.126, 8.365], [7.335, 7.586, 10.741], [1.931, 6.881, 12.512], [0.877, 5.0, 9.909], [9.959, 5.845, 7.532], [2.048, 3.235, 6.39], [8.77, 8.322, 10.733], [10.395, 0.1, 7.927], [6.862, 7.074, 9.302], [1.39, 3.783, 8.917], [3.802, 5.15, 5.758], [4.463, 9.74, 9.632], [4.007, 9.154, 12.847], [8.996, 0.065, 7.065], [3.506, 7.103, 14.72], [4.616, 4.191, 12.046], [0.916, 9.347, 7.666], [0.893, 4.666, 15.498], [5.8, 2.571, 9.545], [6.162, 8.5, 11.434], [6.688, 1.162, 6.178], [2.034, 6.139, 9.972], [2.917, 7.122, 7.274], [7.553, 6.232, 11.696], [3.559, 10.866, 20.965], [9.307, 3.169, 20.228], [8.932, 8.179, 14.607], [6.798, 0.847, 25.067], [8.765, 6.944, 16.359], [0.148, 10.519, 16.118], [8.728, 6.623, 23.427], [3.897, 5.644, 20.221], [3.386, 10.936, 18.417], [9.992, 4.583, 22.686], [9.32, 8.299, 17.824], [8.034, 1.544, 19.962], [5.596, 2.448, 18.184], [8.624, 0.932, 14.283], [2.686, 1.915, 19.609], [5.277, 7.23, 20.618], [0.26, 2.965, 21.691], [5.326, 6.423, 23.936], [9.282, 8.153, 21.253], [5.638, 2.858, 22.134], [1.563, 6.758, 18.564], [3.639, 10.014, 23.895], [0.067, 7.791, 19.368], [10.365, 6.529, 22.195], [7.665, 8.201, 22.721], [3.986, 2.857, 20.975], [6.342, 0.875, 19.127], [10.354, 5.929, 15.426], [6.711, 5.424, 24.911], [1.742, 3.99, 20.184], [0.431, 8.124, 23.191], [5.558, 10.466, 23.876], [2.997, 9.342, 19.87], [6.327, 6.519, 22.214], [7.472, 3.29, 22.977], [9.759, 5.976, 20.219], [6.74, 3.224, 20.269], [3.765, 8.192, 21.589], [2.05, 3.086, 22.812], [1.784, 4.522, 16.81], [2.803, 1.158, 22.639], [6.124, 8.494, 24.047], [6.795, 4.031, 17.88], [2.732, 5.138, 18.56], [6.616, 8.705, 21.024], [6.444, 0.879, 22.26], [4.684, 4.71, 22.914], [7.271, 5.586, 15.588], [3.572, 7.155, 24.439], [2.988, 4.667, 21.822], [8.896, 5.434, 17.724], [9.88, 9.926, 14.367], [8.607, 9.88, 23.338], [9.951, 1.415, 22.782], [3.708, 3.184, 18.247], [8.963, 3.01, 25.016], [4.213, 5.896, 17.359], [1.899, 6.249, 22.404], [4.519, 1.901, 23.463], [10.366, 10.901, 18.065], [1.252, 8.588, 20.829], [8.24, 1.539, 23.897], [4.501, 8.339, 19.014], [10.293, 9.877, 22.052], [8.365, 4.666, 24.112], [1.26, 1.344, 20.942], [9.4, 10.53, 20.081], [1.092, 1.854, 18.226], [2.522, 8.282, 23.194], [1.517, 10.213, 22.943], [8.248, 4.832, 19.489], [6.134, 5.892, 17.371], [5.798, 2.052, 16.305], [3.47, 0.305, 14.784], [9.939, 10.151, 12.192], [7.029, 9.128, 18.707], [10.432, 2.401, 12.612], [6.045, 1.053, 14.113], [6.799, 7.729, 16.73], [2.754, 8.566, 16.645], [6.004, 7.284, 14.103], [2.466, 2.028, 16.292], [6.722, 6.307, 19.302], [4.12, 5.438, 12.902], [8.649, 1.558, 18.045], [10.048, 6.341, 12.999], [8.374, 3.225, 16.044], [1.402, 9.391, 13.928]]}, "run_times": ["melt and quench of 2 cells with the learned potential PET-MAD, 64 runs (160 atoms): 2,020 to 5,320 s each on 4 vCPUs (AMD EPYC, Intel Xeon).", "r²SCAN relaxation, 127 runs (160 atoms): 115 to 1,219 s each on 16 vCPUs (AMD EPYC, Intel Xeon).", "HSE06 single point, 4 runs (160 atoms): 393 to 486 s each on 16 vCPUs (AMD EPYC)."]}